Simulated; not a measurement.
{"formula": "Sc5Ru6Sb", "space_group": "Immm", "property": "electric field gradients and quadrupole couplings", "method": {"name": "r²SCAN", "program": "dft", "known_error": "In our tests on 74 crystals, 83 quadrupole couplings of various elements lay typically 10% from the measured ones, and within 25% four times in five, though small ones can be far off."}, "notes": ["The gradients are for atoms at rest. Vzz is the tensor's principal value of largest size. A coupling is the size of eQVzz/h, for the isotope's tabulated quadrupole moment Q (Stone, IAEA, INDC(NDS)-0833, 2021). A site's number counts its element's sites in the structure's order.", "Spin–orbit coupling is left out, which can move the gradients at and beside Sb. In our tests it moved some heavy elements' by next to nothing, and Bi's in Bi₂Se₃ by over half."], "caution": "Some of these results are doubtful; see the notes after them.", "structure": {"cell": {"a": 4.505, "b": 6.4, "c": 13.509}, "sites": [["Sc", "2a", 0, 0, 0], ["Sc", "4i", 0, 0, 0.3365], ["Sc", "4j", 0.5, 0, 0.1683], ["Ru", "4h", 0, 0.2484, 0.5], ["Ru", "8l", 0, 0.2509, 0.165], ["Sb", "2d", 0.5, 0, 0.5]], "relaxed_in": "r²SCAN", "starting_structure": "a guess, made by putting other elements into another crystal's structure, and relaxing or resizing it with learned potentials"}, "values": {"sites": {"Sc1": {"Vzz_1e21_V_per_m2": -1.85, "asymmetry": 0.01, "isotope": "45Sc", "quadrupole_coupling_size_MHz": 9.85, "highest_NQR_line_MHz": 2.11}, "Sc2": {"Vzz_1e21_V_per_m2": 0.69, "asymmetry": 0.28, "isotope": "45Sc", "quadrupole_coupling_size_MHz": 3.65, "highest_NQR_line_MHz": 0.776}, "Sc3": {"Vzz_1e21_V_per_m2": null}, "Ru1": {"Vzz_1e21_V_per_m2": 4.22, "asymmetry": 0.03, "isotope": "101Ru", "quadrupole_coupling_size_MHz": 46.9, "highest_NQR_line_MHz": 14.1}, "Ru2": {"Vzz_1e21_V_per_m2": -3.53, "asymmetry": 0.04, "isotope": "101Ru", "quadrupole_coupling_size_MHz": 39.2, "highest_NQR_line_MHz": 11.8}, "Sb": {"Vzz_1e21_V_per_m2": -1.83, "asymmetry": 0.17, "Vzz_axis": "along c", "isotope": "121Sb", "quadrupole_coupling_size_MHz": 24.0, "highest_NQR_line_MHz": 7.15}}}, "ground_state": {"method": "r²SCAN", "program": "dft", "energy_above_hull_meV_per_atom": 0, "magnetic_order": "none"}, "notes_on_the_results": {"notes": ["In 10²¹ V/m², Vzz comes out as +0.07 (asymmetry 0.93) at Sc3. That isn't given as a value, since it changes much with the k-points.", "By Löwdin's projections, Sb's p orbital along the axis of Vzz holds 1.13 electrons, and the two across it 1.11 each on average. These counts move charge from anions to cations, so they compare only between sites with like neighbours, and to about 0.03 electron. In our tests an imbalance of under 0.2 electron followed the gradient poorly.", "At Sc1, Sc2, Ru1 and Ru2, a coarser mesh of k-points may change the gradient by up to a quarter, or by 0.04 × 10²¹ V/m² where it is small.", "Where the asymmetry is near 1, Vzz's sign and axis say little."]}, "run_times": {"this_property": ["r²SCAN single point with electric field gradients, 2 runs (12 atoms): 12 s (480 k-points) and 14 s (960 k-points) on 16 vCPUs (AMD EPYC).", "r²SCAN single point (12 atoms, 480 k-points): 15 s on 16 vCPUs (AMD EPYC).", "Together these used 11 vCPU-minutes."]}}